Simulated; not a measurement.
{"formula": "FeNi2Pt", "space_group": "P4/mmm", "property": "band gap", "method": {"name": "HSE06, without phonons or spin–orbit coupling", "program": "dft", "known_error": "In our tests HSE06 closed several narrow gaps, of up to 0.3 eV, and an optical one of 0.75 eV. A zero can also be false where the real crystal has a lower symmetry."}, "notes": ["The remaining notes are on the crystal's structure and ground state.", "r²SCAN can give a metal moments that are too large, or that the real one lacks, and can choose the wrong order."], "structure": {"cell": {"a": 3.66, "c": 3.66}, "sites": [["Fe", "1a", 0, 0, 0], ["Ni", "2e", 0, 0.5, 0.5], ["Pt", "1c", 0.5, 0.5, 0]], "relaxed_in": "r²SCAN", "starting_structure": "a calculated one from the Alexandria database"}, "values": {"band_gap_eV": 0.0}, "ground_state": {"method": "r²SCAN", "program": "dft", "energy_above_hull_meV_per_atom": 0, "band_gap_eV": 0.0, "band_gap_with_spin_orbit_eV": 0.0, "magnetic_order": "ferromagnetic"}, "notes_on_the_results": {"notes": ["Neither spin has a gap at the Fermi level in HSE06."]}, "run_times": {"this_property": ["HSE06 single point with band energies (4 atoms, 288 k-points, bands at 5 k-points, spin-polarised): 2.4 min on 16 vCPUs (AMD EPYC).", "HSE06 single point (4 atoms, 288 k-points, spin-polarised): 4.2 min on 16 vCPUs (AMD EPYC).", "Together these used 1.8 vCPU-hours."]}}